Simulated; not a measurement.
{"formula": "Ti3Nb4V2", "space_group": "P-1", "property": "orbital make-up of the electronic states", "method": {"name": "r²SCAN, with Löwdin's projections of the states", "program": "our DFT code", "known_error": "In our tests on 61 crystals, our DFT code and VASP agreed within 0.05 eV on a centre and 1 point on a share nine times in ten, but another choice of orbitals often changes a share by 10 to 60% of itself, and typically moves a centre by 0.1 eV, or by 0.3 for an early metal's d and 0.7 for a metal's p."}, "notes": ["Our DFT code projects the states on free atoms' orbitals, made orthogonal by Löwdin's method, and our own script averages over energy, so counts and shares are approximate.", "A shell's centre is the mean energy of the middle 80% of its filled states, over all its element's atoms, and its marks are the means around their 10% and 90% points. Its count includes its share of the bonds, so a formally empty shell has one too.", "Energies are from the Fermi level, and states are counted down to −17 eV. A shell may have gaps between its marks, so its centre is a mean and needn't be a level. Weight in a distant band can pull a mark far out, and the centre too.", "Densities of states are of both spins, and are converged to about 5%, except beside narrow peaks and in dips. Those at the Fermi level are averaged over about 0.1 eV, so beside a steep edge they take in its tail.", "The rest of the states lies in shells that aren't named, such as most elements' outer s, or in no orbital, as between the atoms. Most metals' empty p shells aren't projected on, so their neighbours' counts and shares take in part of that weight.", "The remaining notes are on the crystal's structure and ground state.", "r²SCAN can give a metal moments that are too large, or that the real one lacks, and can choose the wrong order."], "values": {"filled_shells": {"Ti 3d": {"electrons_per_atom": 2.9, "centre_eV": -1.25, "lower_mark_eV": -2.8, "upper_mark_eV": -0.2}, "Nb 4d": {"electrons_per_atom": 4.4, "centre_eV": -1.71, "lower_mark_eV": -3.2, "upper_mark_eV": -0.4}, "V 3d": {"electrons_per_atom": 3.8, "centre_eV": -1.36, "lower_mark_eV": -2.7, "upper_mark_eV": -0.4}}, "states_at_the_fermi_level_per_eV_per_atom": 1.31, "mean_states_per_eV_per_atom_in_ranges_from_the_fermi_level": {"−1.5 to 0 eV": 1.52, "−0.3 to 0 eV": 1.35, "0 to 0.3 eV": 1.23, "0 to 1.5 eV": 0.89}, "shares_at_the_fermi_level_percent": {"Nb 4d": 34, "Ti 3d": 34, "V 3d": 16, "the rest": 15}, "states_at_the_fermi_level_per_eV_per_atom_of_its_element": {"Ti 3d": 1.35, "Nb 4d": 1.02, "V 3d": 0.96}}, "structure": {"cell": {"a": 6.46, "b": 7.017, "c": 7.818, "alpha": 69.55, "beta": 67.38, "gamma": 77.71}, "sites": [["Ti", "2i", 0.0293, 0.238, 0.3142], ["Ti", "2i", 0.1277, 0.1269, 0.6595], ["Ti", "2i", 0.2445, 0.0035, 0.0014], ["Nb", "2i", 0.3042, 0.4424, 0.6708], ["Nb", "2i", 0.3574, 0.8875, 0.3394], ["Nb", "2i", 0.4228, 0.3408, 0.9932], ["Nb", "2i", 0.4668, 0.7791, 0.6744], ["V", "2i", 0.0788, 0.6617, 0.0126], ["V", "2i", 0.194, 0.5544, 0.34]], "relaxed_in": "r²SCAN", "starting_structure": "a calculated one from the Alexandria database"}, "ground_state": {"method": "r²SCAN", "program": "our DFT code", "energy_above_hull_meV_per_atom": 68, "magnetic_order": "antiferromagnetic"}, "notes_on_the_results": {"notes": ["Within 1.5 eV of the Fermi level the density of states, per eV and atom and averaged over about 0.1 eV, is highest (1.73) at −1.25 eV. It stays above half of that from −1.68 to +0.83 eV, which reaches beyond those 1.5 eV. Within 1.5 eV of the Fermi level it is lowest (0.56) at +1.35 eV."]}, "run_times": {"this_property": ["Our DFT code, r²SCAN single point with density of states (36 atoms, 100 k-points, 504-point k-mesh for the density of states, spin-polarised): 7.7 min on 16 vCPUs (AMD EPYC)."]}}